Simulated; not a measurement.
{"formula": "SrIrGe2Si", "space_group": "I4mm", "property": "plasma frequency and Fermi velocity", "method": {"name": "r²SCAN", "program": "The DFT code and BoltzTraP2 26.3.1", "known_error": "In our tests on 28 metals, its plasma frequencies missed the measured ones by 13% in the median and were mostly too high, most of all in the magnets Fe and FeSn, at 1.7 and 2.6 times the measured."}, "notes": ["BoltzTraP2 interpolated the bands from 180 irreducible k-points. The sums over the Fermi surface are at 300 K, without spin–orbit coupling. The plasma frequency is Drude's, unscreened. All electrons are taken to have one mean free path λ, which isn't calculated. Correlations that make electrons heavier are left out."], "structure": {"cell": {"a": 4.443, "c": 9.923}, "sites": [["Sr", "2a", 0, 0, 0], ["Ir", "2a", 0, 0, 0.3571], ["Ge", "4b", 0, 0.5, 0.2451], ["Si", "2a", 0, 0, 0.59]], "relaxed_in": "r²SCAN", "starting_structure": "a calculated one from the Open Quantum Materials Database"}, "values": {"plasma_frequency_eV": 4.36, "rms_fermi_velocity_1e5_m_per_s": 6.6, "resistivity_times_mean_free_path_1e-16_ohm_m2": 18.0, "lowest_plasma_frequency_eV": 3.97, "highest_plasma_frequency_eV": 5.05, "resistivity_times_mean_free_path_along_best_axis_1e-16_ohm_m2": 13.0, "resistivity_times_mean_free_path_along_worst_axis_1e-16_ohm_m2": 22.4}, "ground_state": {"method": "r²SCAN", "program": "dft", "energy_above_hull_meV_per_atom": 69, "magnetic_order": "none"}, "notes_on_the_results": {"notes": ["The plasma frequency is 3.97 eV in the ab plane and 5.05 along c, with a root mean square of 4.36. On their own k-mesh, these sums have 0.33 states per eV and atom at the Fermi level.", "The resistivity times λ is 22.4 × 10⁻¹⁶ Ω m² in the ab plane and 13.0 along c, with a harmonic mean of 18.0."]}, "run_times": {"this_property": ["r²SCAN single point with band energies, 3 runs (5 atoms, 512 k-points): from 15 s (bands at 89 k-points) to 30 s (bands at 320 k-points) on 4 vCPUs (AMD EPYC), summing to 67 s.", "BoltzTraP2, band interpolation and Boltzmann transport, 2 runs (5 atoms, 4 bands): 8 s (89 irreducible k-points) and 10 s (180 irreducible k-points) on 4 vCPUs (AMD EPYC).", "Together these used 5.7 vCPU-minutes."]}}